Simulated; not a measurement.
{"formula": "NH4Be2(BO3)F2", "space_group": "R3", "property": "Seebeck coefficient against doping and temperature", "of": {"carriers": "holes"}, "method": {"name": "Boltzmann equation at a constant relaxation time, on HSE06's bands with spin–orbit coupling, as our own script fitted them to its levels and r²SCAN's", "program": "The DFT code and BoltzTraP2 26.3.1", "known_error": "In our only tests with gaps over 1 eV in r²SCAN, on three oxides and TiCoSb, whose gaps reach 2.2 eV, it fell short of all 14 measured coefficients, typically by a third."}, "notes": ["BoltzTraP2 interpolated the bands from 134 k-points that symmetry leaves distinct, and misses further points near the edges by about 1 meV.", "Each mass is that of one parabolic band with as many holes and the same conductivity or Seebeck coefficient.", "While one sign of carrier conducts, the coefficient depends on how the relaxation time changes with energy, and not on its length. The second set of values has scattering in proportion to the density of states, which in doped crystals missed measurements by more, nearly always falling short, and sometimes had the wrong sign.", "Doping only moves the Fermi level in the static crystal's bands, which is crude at 10²¹ per cm³. Phonon drag and polarons are left out, and whether the crystal can be so doped or so heated isn't calculated.", "The remaining notes are on the crystal's structure and ground state.", "The gap in r²SCAN+rVV10 is typically 20 to 30% too narrow, by our tests."], "caution": "Some of these results are doubtful; see the notes after them.", "structure": {"cell": {"a": 4.439, "c": 18.847}, "sites": [["N", "3a", 0, 0, 0], ["H", "3a", 0, 0, 0.0538], ["H", "9b", 0.08, 0.5424, 0.6493], ["Be", "3a", 0, 0, 0.1939], ["Be", "3a", 0, 0, 0.8011], ["B", "3a", 0, 0, 0.4986], ["O", "9b", 0.025, 0.6679, 0.1653], ["F", "3a", 0, 0, 0.2762], ["F", "3a", 0, 0, 0.7213]], "relaxed_in": "r²SCAN+rVV10", "starting_structure": "a calculated one from the Open Quantum Materials Database"}, "values": {"net_doping_per_cm3": [1e+18, 1e+19, 1e+20, 1e+21], "seebeck_coefficient_microvolt_per_K": {"300 K": [721, 523, 325, 134], "600 K": [788, 590, 392, 196], "900 K": [831, 633, 434, 238]}, "seebeck_coefficient_with_scattering_by_density_of_states_microvolt_per_K": {"300 K": [673, 475, 282, 109], "600 K": [750, 552, 354, 159], "900 K": [793, 595, 397, 200]}, "seebeck_coefficient_by_axis_microvolt_per_K": {"a": {"300 K": [722, 523, 326, 134], "600 K": [788, 590, 392, 196], "900 K": [830, 632, 434, 238]}, "c": {"300 K": [657, 459, 268, 146], "600 K": [828, 629, 434, 258], "900 K": [889, 691, 493, 299]}}, "conductivity_over_relaxation_time_1e18_per_ohm_m_s": {"300 K": [0.0085, 0.085, 0.84, 7.8], "600 K": [0.0065, 0.065, 0.64, 5.9], "900 K": [0.0048, 0.048, 0.48, 4.5]}, "conductivity_over_relaxation_time_by_axis_1e18_per_ohm_m_s": {"a": {"300 K": [0.013, 0.13, 1.2, 12], "600 K": [0.0096, 0.096, 0.96, 8.8], "900 K": [0.0071, 0.071, 0.71, 6.6]}, "c": {"300 K": [0.00024, 0.0024, 0.022, 0.14], "600 K": [0.00017, 0.0017, 0.017, 0.16], "900 K": [0.00016, 0.0016, 0.016, 0.16]}}, "fermi_level_below_the_valence_band_top_eV": {"300 K": [-0.15, -0.09, -0.03, 0.05], "600 K": [-0.37, -0.25, -0.13, 0.01], "900 K": [-0.6, -0.42, -0.24, -0.06]}, "conductivity_mass_in_electron_masses": {"300 K": [3.3, 3.3, 3.4, 3.6], "600 K": [4.3, 4.4, 4.4, 4.7], "900 K": [5.8, 5.9, 5.9, 6.3]}, "seebeck_mass_in_electron_masses": {"300 K": [5.8, 5.8, 5.8, 5.2], "600 K": [4.9, 4.9, 4.9, 4.7], "900 K": [4.6, 4.6, 4.5, 4.4]}, "highest_power_factor_over_relaxation_time_1e10_W_per_m_K2_s": {"300 K": 15, "600 K": 23, "900 K": 25}, "doping_at_that_power_factor_per_cm3": {"300 K": 6e+20, "600 K": 1e+21, "900 K": 1e+21}, "seebeck_coefficient_at_that_power_factor_microvolt_per_K": {"300 K": 172, "600 K": 196, "900 K": 238}, "gap_of_these_bands_eV": 8.06}, "ground_state": {"method": "r²SCAN+rVV10", "program": "dft", "energy_above_hull_meV_per_atom": 0, "magnetic_order": "none"}, "notes_on_the_results": {"notes": ["The bands are r²SCAN's, corrected by a fit to HSE06's own levels at 57 k-points. Near the edges the fit misses a point that is left out of it by about 1 meV, on average.", "The bands have a gap of 8.06 eV, against a gap of 6.77 eV in r²SCAN with spin–orbit coupling.", "Within 0.3 eV of their top, the valence bands have maxima at the zone-boundary point k = (0, 0, 1.5) (one valley, shared by 2 bands). Here k is in the reciprocal axes of the conventional cell. Valleys with a barrier of under 15 meV between them count as one.", "The values without an axis are for grains of all orientations side by side. It can conduct under 5% as well along c as it does at best, so the coefficient there is of little use.", "The highest power factor is sought among the dopings of 10¹⁷ to 10²¹ per cm³ that give the coefficient the carriers' own sign, and leave the Fermi level within 0.5 eV of the gap. At 600 and 900 K it is still rising at one of those limits."]}, "run_times": {"this_property": ["r²SCAN single point, 2 runs (13 atoms): 3 s (81 k-points) and 11 s (392 k-points) on 4 vCPUs (AMD EPYC).", "r²SCAN single point with band energies, 2 runs (13 atoms, 81 k-points): 8 s (bands at 10 k-points) and 10 s (bands at 98 k-points) on 4 vCPUs (AMD EPYC).", "r²SCAN+SOC single point with band energies, 4 runs (13 atoms, 81 k-points): from 5 s (bands at 27 k-points) to 8 s (bands at 67 k-points) on 16 vCPUs (AMD EPYC), summing to 27 s.", "Gaussian-process model of a hybrid's correction to the bands, 3 runs: 1 to 2 s each on 4 vCPUs, summing to 5 s.", "HSE06+SOC single point with band energies, 2 runs (13 atoms, 49 k-points, light settings): 57 s (bands at 20 k-points) and 63 s (bands at 28 k-points) on 16 vCPUs (AMD EPYC).", "BoltzTraP2, band interpolation and Boltzmann transport (13 atoms, 10 bands, 134 irreducible k-points): 8 s on 4 vCPUs (Intel Xeon).", "BoltzTraP2, band interpolation and search for valleys (13 atoms, 10 bands, 134 irreducible k-points): 3 s on 4 vCPUs (Intel Xeon).", "Together these used 42 vCPU-minutes."]}}